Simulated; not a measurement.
{"formula": "Cs4Pu3Si4O17", "space_group": "P1", "property": "electric field gradients and quadrupole couplings", "method": {"name": "r²SCAN+U (U = 1 eV on Pu)", "program": "dft", "known_error": "In our tests on 74 crystals, none a known magnet or with a U, 83 quadrupole couplings lay typically 10% from the measured ones, but small ones can be far off, and in four salts with nearly degenerate d orbitals Fe's Mössbauer splittings were mostly 1.6 to 3 times too large."}, "notes": ["The gradients are for atoms at rest. Vzz is the tensor's principal value of largest size. A coupling is the size of eQVzz/h, for the isotope's tabulated quadrupole moment Q (Stone, IAEA, INDC(NDS)-0833, 2021). A site's number counts its element's sites in the structure's order.", "Spin–orbit coupling is left out, which can move the gradients at and beside Pu. In our tests it moved some heavy elements' by next to nothing, and Bi's in Bi₂Se₃ by over half.", "The gradients are those of the magnetic state, whose order, uneven filling of the orbitals or slight distortion can give a site a gradient or an asymmetry that the structure's symmetry forbids. Where it makes a site's atoms differ, the largest is given. An NQR line leaves out the hyperfine field of that order, which would split it.", "The remaining notes are on the crystal's structure and ground state.", "With spin–orbit coupling a gap in r²SCAN+U is usually too narrow, so it needn't be nearer the real one than the gap without.", "r²SCAN+U can choose the wrong magnetic order, or give one to a crystal that really has none.", "With a U, an order of the f orbitals can distort a crystal far more than it really does."], "caution": "The crystal's structure or ground state is in some doubt; see the notes after the results.", "values": {"sites": {"Cs1": {"Vzz_1e21_V_per_m2": -6.28, "asymmetry": 0.1, "isotope": "133Cs", "quadrupole_coupling_size_MHz": 0.52, "highest_NQR_line_MHz": 0.111}, "Cs2": {"Vzz_1e21_V_per_m2": 11.4, "asymmetry": 0.23, "isotope": "133Cs", "quadrupole_coupling_size_MHz": 0.945, "highest_NQR_line_MHz": 0.201}, "Cs3": {"Vzz_1e21_V_per_m2": 11.2, "asymmetry": 0.27, "isotope": "133Cs", "quadrupole_coupling_size_MHz": 0.931, "highest_NQR_line_MHz": 0.198}, "Cs4": {"Vzz_1e21_V_per_m2": -6.24, "asymmetry": 0.04, "isotope": "133Cs", "quadrupole_coupling_size_MHz": 0.517, "highest_NQR_line_MHz": 0.111}, "Pu1": {"Vzz_1e21_V_per_m2": null}, "Pu2": {"Vzz_1e21_V_per_m2": null}, "Pu3": {"Vzz_1e21_V_per_m2": null}, "Si1": {"Vzz_1e21_V_per_m2": 2.03, "asymmetry": 0.36}, "Si2": {"Vzz_1e21_V_per_m2": 1.97, "asymmetry": 0.39}, "Si3": {"Vzz_1e21_V_per_m2": 2.04, "asymmetry": 0.34}, "Si4": {"Vzz_1e21_V_per_m2": 1.95, "asymmetry": 0.39}, "O1": {"Vzz_1e21_V_per_m2": 5.53, "asymmetry": 0.16, "Vzz_axis": "at 16° to its shortest bond (to Si)", "isotope": "17O", "quadrupole_coupling_size_MHz": 3.42, "highest_NQR_line_MHz": 1.02}, "O2": {"Vzz_1e21_V_per_m2": 5.46, "asymmetry": 0.14, "Vzz_axis": "at 13° to its shortest bond (to Si)", "isotope": "17O", "quadrupole_coupling_size_MHz": 3.38, "highest_NQR_line_MHz": 1.01}, "O3": {"Vzz_1e21_V_per_m2": 4.83, "asymmetry": 0.27, "Vzz_axis": "towards a neighbouring Si", "isotope": "17O", "quadrupole_coupling_size_MHz": 2.99, "highest_NQR_line_MHz": 0.885}, "O4": {"Vzz_1e21_V_per_m2": 4.33, "asymmetry": 0.32, "Vzz_axis": "towards a neighbouring Pu", "isotope": "17O", "quadrupole_coupling_size_MHz": 2.68, "highest_NQR_line_MHz": 0.789}, "O5": {"Vzz_1e21_V_per_m2": 5.22, "asymmetry": 0.28, "Vzz_axis": "at 19° to its shortest bond (to Si)", "isotope": "17O", "quadrupole_coupling_size_MHz": 3.23, "highest_NQR_line_MHz": 0.955}, "O6": {"Vzz_1e21_V_per_m2": 5.13, "asymmetry": 0.39, "Vzz_axis": "at 17° to its shortest bond (to Si)", "isotope": "17O", "quadrupole_coupling_size_MHz": 3.18, "highest_NQR_line_MHz": 0.926}, "O7": {"Vzz_1e21_V_per_m2": 5.23, "asymmetry": 0.03, "Vzz_axis": "towards a neighbouring Pu", "isotope": "17O", "quadrupole_coupling_size_MHz": 3.24, "highest_NQR_line_MHz": 0.971}, "O8": {"Vzz_1e21_V_per_m2": 4.55, "asymmetry": 0.19, "Vzz_axis": "at 14° to its shortest bond (to Si)", "isotope": "17O", "quadrupole_coupling_size_MHz": 2.82, "highest_NQR_line_MHz": 0.84}, "O9": {"Vzz_1e21_V_per_m2": 5.35, "asymmetry": 0.19, "Vzz_axis": "at 17° to its shortest bond (to Si)", "isotope": "17O", "quadrupole_coupling_size_MHz": 3.31, "highest_NQR_line_MHz": 0.987}, "O10": {"Vzz_1e21_V_per_m2": 4.71, "asymmetry": 0.39, "Vzz_axis": "at 18° to its shortest bond (to Pu)", "isotope": "17O", "quadrupole_coupling_size_MHz": 2.91, "highest_NQR_line_MHz": 0.849}, "O11": {"Vzz_1e21_V_per_m2": 5.17, "asymmetry": 0.19, "Vzz_axis": "at 15° to its shortest bond (to Si)", "isotope": "17O", "quadrupole_coupling_size_MHz": 3.2, "highest_NQR_line_MHz": 0.954}, "O12": {"Vzz_1e21_V_per_m2": 4.82, "asymmetry": 0.29, "Vzz_axis": "towards a neighbouring Si", "isotope": "17O", "quadrupole_coupling_size_MHz": 2.98, "highest_NQR_line_MHz": 0.881}, "O13": {"Vzz_1e21_V_per_m2": 5.4, "asymmetry": 0.26, "Vzz_axis": "at 18° to its shortest bond (to Si)", "isotope": "17O", "quadrupole_coupling_size_MHz": 3.34, "highest_NQR_line_MHz": 0.99}, "O14": {"Vzz_1e21_V_per_m2": 8.13, "asymmetry": 0.09, "Vzz_axis": "at 19° to its shortest bond (to Si)", "isotope": "17O", "quadrupole_coupling_size_MHz": 5.03, "highest_NQR_line_MHz": 1.51}, "O15": {"Vzz_1e21_V_per_m2": 5.02, "asymmetry": 0.35, "Vzz_axis": "at 18° to its shortest bond (to Si)", "isotope": "17O", "quadrupole_coupling_size_MHz": 3.11, "highest_NQR_line_MHz": 0.911}, "O16": {"Vzz_1e21_V_per_m2": 4.57, "asymmetry": 0.2, "Vzz_axis": "at 14° to its shortest bond (to Si)", "isotope": "17O", "quadrupole_coupling_size_MHz": 2.83, "highest_NQR_line_MHz": 0.842}, "O17": {"Vzz_1e21_V_per_m2": 8.13, "asymmetry": 0.09, "Vzz_axis": "at 19° to its shortest bond (to Si)", "isotope": "17O", "quadrupole_coupling_size_MHz": 5.03, "highest_NQR_line_MHz": 1.51}}}, "structure": {"cell": {"a": 6.929, "b": 6.931, "c": 11.819, "alpha": 75.04, "beta": 75.11, "gamma": 65.78}, "sites": [["Cs", "1a", 0, 0, 0], ["Cs", "1a", 0.0303, 0.0261, 0.4021], ["Cs", "1a", 0.6693, 0.6653, 0.4359], ["Cs", "1a", 0.7034, 0.6995, 0.839], ["Pu", "1a", 0.3001, 0.299, 0.6064], ["Pu", "1a", 0.3513, 0.3492, 0.9199], ["Pu", "1a", 0.4005, 0.3993, 0.2296], ["Si", "1a", 0.2191, 0.8025, 0.6869], ["Si", "1a", 0.4832, 0.8948, 0.1527], ["Si", "1a", 0.8043, 0.2164, 0.687], ["Si", "1a", 0.8968, 0.4805, 0.1525], ["O", "1a", 0.0253, 0.4285, 0.0213], ["O", "1a", 0.0582, 0.4536, 0.2386], ["O", "1a", 0.2424, 0.641, 0.6023], ["O", "1a", 0.2587, 0.2599, 0.8011], ["O", "1a", 0.2752, 0.6749, 0.8182], ["O", "1a", 0.3389, 0.7486, 0.2148], ["O", "1a", 0.3534, 0.3621, 0.4053], ["O", "1a", 0.3617, 0.9497, 0.6224], ["O", "1a", 0.4304, 0.0236, 0.0213], ["O", "1a", 0.4487, 0.4412, 0.0474], ["O", "1a", 0.4578, 0.056, 0.2385], ["O", "1a", 0.6427, 0.2394, 0.6022], ["O", "1a", 0.6773, 0.2717, 0.8182], ["O", "1a", 0.7373, 0.7348, 0.1335], ["O", "1a", 0.7498, 0.3368, 0.215], ["O", "1a", 0.9511, 0.3595, 0.6225], ["O", "1a", 0.9652, 0.9626, 0.7082]], "relaxed_in": "r²SCAN+U (U = 1 eV on Pu)", "starting_structure": "a guess, made by putting other elements into another crystal's structure, and relaxing or resizing it with learned potentials"}, "ground_state": {"method": "r²SCAN+U", "program": "dft", "energy_above_hull_meV_per_atom": 16, "magnetic_order": "ferromagnetic", "kind_of_order_is_decided_in_this_method": false}, "notes_on_the_results": {"notes": ["In 10²¹ V/m², Vzz comes out as −35.9 (asymmetry 0.06) at Pu1, +16.6 (asymmetry 0.75) at Pu2 and −29.7 (asymmetry 0.30) at Pu3. That isn't given as a value, since the f shell may be partly filled, and this calculation can't be relied on for which of its orbitals are filled.", "By Löwdin's projections, O1's p orbital along the axis of Vzz holds 1.57 electrons, and the two across it 1.72 each on average; O14's p orbital along the axis of Vzz holds 1.59 electrons, and the two across it 1.79 each on average; O17's p orbital along the axis of Vzz holds 1.59 electrons, and the two across it 1.79 each on average. These counts move charge from anions to cations, so they compare only between sites with like neighbours, and to about 0.03 electron. In our tests an imbalance of under 0.2 electron followed the gradient poorly.", "The remaining notes are on the crystal's structure and ground state.", "The crystal's structure is within 0.1 Å of space group Cm.", "The crystal's relaxation began in space group C2/m with 28 atoms in the primitive cell, and didn't keep that symmetry.", "The ground state's moments on plutonium are the spins alone, without the orbital moments that spin–orbit coupling brings. The real moments on plutonium, and their order, may be quite different, or they may vanish.", "The electrons with a U may settle in several states, and this is the lowest that a search found in this cell."]}, "run_times": {"this_property": ["r²SCAN+U single point with electric field gradients (28 atoms, 90 k-points, spin-polarised): 4.2 min on 16 vCPUs (Intel Xeon).", "r²SCAN+U single point (28 atoms, 90 k-points, spin-polarised): 4.5 min on 16 vCPUs (Intel Xeon).", "Together these used 2.3 vCPU-hours."]}}